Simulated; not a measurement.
{"formula": "Pb3SnTe4", "space_group": "P4/mmm", "property": "effective masses", "method": {"name": "r²SCAN+rVV10 without spin–orbit coupling or phonons, as the bare bands' conductivity masses, averaged over each edge's carriers at 300 K", "program": "The DFT code and BoltzTraP2 26.3.1", "known_error": "In our tests on two lead chalcogenides, of whose gaps spin–orbit coupling takes much, masses without it were about four times the measured ones or more."}, "notes": ["A carrier's mass is the harmonic mean over directions.", "The distance to the next band is the least at one k-point, among the states within 0.1 eV of the edge.", "The remaining notes are on the crystal's structure and ground state.", "Without spin–orbit coupling, the gap in r²SCAN+rVV10 of a compound of Pb, Bi or Po can be far wider than the real one, as it is in PbTe and Bi₂Te₃.", "With spin–orbit coupling a gap in r²SCAN+rVV10 is usually too narrow, so it needn't be nearer the real one than the gap without."], "caution": "Some of these results are doubtful; see the notes after them.", "values": {"electron_mass_mₑ": 0.2, "electron_masses_by_direction_mₑ": {"in the ab plane": 0.19, "along c": 0.21}, "electron_density_of_states_mass_mₑ": 0.38, "effective_density_of_conduction_states_at_300_K_per_cm3": 5.8e+18, "conduction_bottom_at": "X", "distance_to_the_next_conduction_band_eV": 0.0, "hole_mass_mₑ": 0.099, "hole_masses_by_direction_mₑ": {"in the ab plane": 0.1, "along c": 0.092}, "hole_density_of_states_mass_mₑ": 0.15, "effective_density_of_valence_states_at_300_K_per_cm3": 1.4e+18, "valence_top_at": "X", "distance_to_the_next_valence_band_eV": 0.42}, "structure": {"cell": {"a": 4.563, "c": 12.904}, "sites": [["Pb", "1a", 0, 0, 0], ["Pb", "2h", 0.5, 0.5, 0.2508], ["Sn", "1b", 0, 0, 0.5], ["Te", "1c", 0.5, 0.5, 0], ["Te", "1d", 0.5, 0.5, 0.5], ["Te", "2g", 0, 0, 0.2534]], "relaxed_in": "r²SCAN+rVV10", "starting_structure": "a calculated one from the Materials Project"}, "ground_state": {"method": "r²SCAN+rVV10", "program": "dft", "energy_above_hull_meV_per_atom": 5, "magnetic_order": "none"}, "notes_on_the_results": {"notes": ["Spin–orbit coupling, which is left out, takes much of HSE06's gap, so the real masses may be far from these, and even several times lighter.", "With spin–orbit coupling HSE06 leaves little or no gap, so the real crystal may be a semimetal without these band edges."]}, "run_times": {"this_property": ["r²SCAN+rVV10 single point with band energies (8 atoms, 100 k-points, bands at 30 k-points): 8 s on 4 vCPUs (AMD EPYC).", "r²SCAN+rVV10 single point with band energies, 5 runs (8 atoms, 100 k-points): from 10 s (bands at 264 k-points) to 15 s (bands at 320 k-points) on 16 vCPUs (AMD EPYC), summing to 57 s.", "BoltzTraP2, band interpolation and Boltzmann transport (8 atoms, 8 bands, 662 irreducible k-points): 14 s on 4 vCPUs (Intel Xeon).", "Together these used 17 vCPU-minutes."]}}